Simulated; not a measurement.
{"formula": "TiTa2Sn", "space_group": "P4/mmm", "property": "electric field gradients and quadrupole couplings", "method": {"name": "r²SCAN", "program": "dft", "known_error": "In our tests on 74 crystals, 83 quadrupole couplings of various elements lay typically 10% from the measured ones, and within 25% four times in five, though small ones can be far off."}, "notes": ["The gradients are for atoms at rest. Vzz is the tensor's principal value of largest size. A coupling is the size of eQVzz/h, for the isotope's tabulated quadrupole moment Q (Stone, IAEA, INDC(NDS)-0833, 2021).", "Spin–orbit coupling is left out, which can move the gradients at and beside Ta and Sn. In our tests it moved some heavy elements' by next to nothing, and Bi's in Bi₂Se₃ by over half."], "caution": "Some of these results are doubtful; see the notes after them.", "structure": {"cell": {"a": 4.001, "c": 4.563}, "sites": [["Ti", "1a", 0, 0, 0], ["Ta", "2e", 0, 0.5, 0.5], ["Sn", "1c", 0.5, 0.5, 0]], "relaxed_in": "r²SCAN", "starting_structure": "a calculated one from the Alexandria database"}, "values": {"sites": {"Ti": {"Vzz_1e21_V_per_m2": -7.99, "asymmetry": 0.0, "Vzz_axis": "along c", "isotope": "49Ti", "quadrupole_coupling_size_MHz": 47.7, "highest_NQR_line_MHz": 10.2}, "Ta": {"Vzz_1e21_V_per_m2": -20.5, "asymmetry": 0.37, "isotope": "181Ta", "quadrupole_coupling_size_MHz": 1571, "highest_NQR_line_MHz": 332}, "Sn": {"Vzz_1e21_V_per_m2": 1.88, "asymmetry": 0.0}}}, "ground_state": {"method": "r²SCAN", "program": "dft", "energy_above_hull_meV_per_atom": 70, "magnetic_order": "none"}, "notes_on_the_results": {"notes": ["At Ta and Sn, a coarser mesh of k-points may change the gradient by up to a quarter, or by 0.04 × 10²¹ V/m² where it is small."]}, "run_times": {"this_property": ["r²SCAN single point with electric field gradients (4 atoms, 13,328 k-points): 30 s on 16 vCPUs (Intel Xeon).", "r²SCAN single point with electric field gradients (4 atoms, 5,200 k-points): 27 s on 4 vCPUs (Intel Xeon).", "Together these used 9.8 vCPU-minutes."]}}